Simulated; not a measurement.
{"formula": "SrMgSnSe4", "space_group": "Fdd2", "property": "relaxed structure and ground state", "method": {"name": "LDA", "program": "dft", "in_general": "The crystal is relaxed with density functional theory in a plane-wave PAW code, using LDA, the local density approximation, with spin. DFT starts from a learned potential's guess (PET-MAD or PET-OMat) where that lies near the starting structure, and from the starting structure too where the guess goes far. A few collinear magnetic orders are tried wherever a moment survives, and the relaxation keeps the starting symmetry unless such an order lowers it. All this is at 0 K, for perfectly ordered crystals, without zero-point energy, spin–orbit coupling, a Hubbard U or long-range dispersion forces.", "caveats": ["Its PAW files were made for PBE, and in tests two programs' LDA formation energies typically differed by 0.01 eV per atom, and by 0.02 in oxides."]}, "values": {"volume_Å3_per_atom": 27.01, "density_g_per_cm3": 4.8, "formation_energy_eV_per_atom": -1.098, "band_gap_eV": 1.76, "least_direct_gap_eV": 1.76, "magnetic_order": "none"}, "structure": {"cell": {"a": 21.302, "b": 21.534, "c": 13.188}, "sites": [["Sr", "8a", 0, 0, 0], ["Sr", "8a", 0, 0, 0.4954], ["Sr", "16b", 0.0019, 0.2474, 0.9972], ["Mg", "16b", 0.073, 0.3743, 0.2824], ["Mg", "16b", 0.113, 0.3767, 0.7496], ["Sn", "16b", 0.0692, 0.1254, 0.2064], ["Sn", "16b", 0.1152, 0.1245, 0.7474], ["Se", "16b", 0.0327, 0.1231, 0.8823], ["Se", "16b", 0.0341, 0.3756, 0.6087], ["Se", "16b", 0.0336, 0.3742, 0.1015], ["Se", "16b", 0.0359, 0.127, 0.3888], ["Se", "16b", 0.1229, 0.2166, 0.6281], ["Se", "16b", 0.1237, 0.0348, 0.6234], ["Se", "16b", 0.1242, 0.0328, 0.1283], ["Se", "16b", 0.1246, 0.2165, 0.1245]], "relaxed_in": "LDA", "starting_structure": "a measured one from the Crystallography Open Database", "before_relaxation": {"space_group": "Fdd2", "cell": {"a": 21.76, "b": 21.858, "c": 13.406}, "sites": [["Sr", "8a", 0, 0, 0], ["Sr", "8a", 0, 0, 0.4958], ["Sr", "16b", 0.002, 0.2473, 0.9963], ["Mg", "16b", 0.0738, 0.3746, 0.2809], ["Mg", "16b", 0.1118, 0.3765, 0.7493], ["Sn", "16b", 0.0693, 0.1251, 0.2063], ["Sn", "16b", 0.1148, 0.1246, 0.7467], ["Se", "16b", 0.0317, 0.1232, 0.875], ["Se", "16b", 0.0323, 0.3758, 0.614], ["Se", "16b", 0.0377, 0.3743, 0.1014], ["Se", "16b", 0.0395, 0.1267, 0.3861], ["Se", "16b", 0.1225, 0.2146, 0.6289], ["Se", "16b", 0.1234, 0.037, 0.6249], ["Se", "16b", 0.1241, 0.0352, 0.1288], ["Se", "16b", 0.1236, 0.2144, 0.1262]]}}, "measured": ["Measured at an unlisted temperature: a = 21.760 Å, b = 21.858 Å and c = 13.406 Å (Assoud et al., Chemistry of Materials, 2004; COD 4000405). The relaxed volume is 5.1% smaller. In the measured cell, the relaxed fractional coordinates put every atom within 0.10 Å of its measured place."], "notes_on_the_results": {"notes": ["Relaxed SrMgSnSe₄: space group Fdd2, 56 atoms in the primitive cell, 27.01 Å³ per atom, 4.80 g/cm³", "Neighbours: Sr1, Sr2 and Sr3 have 8 Se at 3.12 to 3.26 Å. Mg1 and Mg2 have 4 Se at 2.51 to 2.61 Å [MgSe₄, with angles of 97 to 127°]. Sn1 and Sn2 have 4 Se at 2.50 to 2.56 Å [SnSe₄, with angles of 101 to 122°]. Se1, Se2, Se3, Se4, Se5, Se6, Se7 and Se8 have 1 Sn at 2.50 to 2.56 Å, 1 Mg at 2.51 to 2.61 Å and 2 Sr at 3.12 to 3.26 Å. The shortest Mg–Sn distance is 3.25 Å, Sr–Sn 3.94 Å and Sr–Mg 4.00 Å.", "Formation energy: −1.098 eV per atom, from fcc Sr (space group Fm-3m), hcp Mg (space group P6_3/mmc), white Sn (space group I4_1/amd; LDA puts this form 18 meV per atom lower than grey Sn) and trigonal Se (space group P3_121).", "Magnetism: no moments survive from a start with parallel spins.", "Band gap (LDA): 1.76 eV, direct, at Γ."]}, "run_times": {"this_calculation": ["The learned potential PET-MAD, first guess at the structure, which DFT may not use (56 atoms): 12 s on 4 vCPUs (Intel Xeon).", "LDA single point, 2 runs (56 atoms): 43 s (2×2×2 k-mesh, spin-polarised) and 83 s (3×3×3 k-mesh) on 16 vCPUs (Intel Xeon).", "LDA relaxation (56 atoms, 2×2×2 k-mesh, 6 steps): 58 s on 16 vCPUs (Intel Xeon).", "LDA single point with band energies, 2 runs (56 atoms, 2×2×2 k-mesh): 31 s (bands at 4 k-points) and 40 s (bands at 12 k-points) on 16 vCPUs (AMD EPYC).", "Together these used 69 vCPU-minutes."]}}